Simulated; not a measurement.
{"formula": "LiMnBr4", "space_group": "P2/m", "property": "magnetocrystalline anisotropy and orbital moments", "method": {"name": "r²SCAN with spin–orbit coupling, by second variation with a local stand-in for r²SCAN's exchange–correlation kernel in the spins' response", "program": "dft", "known_error": "On 20 ferromagnetic metals in our tests, given their measured structures and orders, it had the measured easy direction for 15 and the anisotropy constant within a factor of two for 10, but another order can reverse its sign."}, "notes": ["The finest k-mesh has 2,000 points, with 91 empty bands and a smearing of 0.1 eV.", "An element's sites are numbered as they come in the structure.", "The remaining notes are on the crystal's structure and ground state.", "r²SCAN+U+rVV10 can choose the wrong magnetic order, or give one to a crystal that really has none."], "caution": "The crystal's structure or ground state is in some doubt; see the notes after the results.", "values": {"anisotropy_constant_MJ_per_m3": null}, "structure": {"cell": {"a": 6.436, "b": 3.809, "c": 6.139, "beta": 88.48}, "sites": [["Li", "1a", 0, 0, 0], ["Mn", "1e", 0.5, 0.5, 0], ["Br", "2m", 0.338, 0, 0.7581], ["Br", "2n", 0.1848, 0.5, 0.2382]], "relaxed_in": "r²SCAN+U+rVV10 (U = 1.7 eV on Mn)", "starting_structure": "a calculated one from the Alexandria database"}, "ground_state": {"method": "r²SCAN+U+rVV10", "program": "dft", "energy_above_hull_meV_per_atom": 48, "magnetic_order": "ferromagnetic"}, "notes_on_the_results": {"notes": ["None of the figures below is given as a value, since it is an oxide or a halide that comes out as a metal, which is often false and then spoils the anisotropy.", "Spin–orbit coupling is added to the collinear state by second variation. In r²SCAN the spin moments within atomic spheres are Mn 3.87, Br2 −0.06 μB. This calculation leaves out the U, so its moments and gap differ from the ground state's. The net spin moment gives μ₀M = 0.31 T.", "The easiest direction comes out as [1 0 −0.60]. Spins along [0.53 0 1] cost 1.89 meV per magnetic atom more, and along b, the hardest, 1.99. The barrier between the first two is K = 2.02 MJ/m³, to within about 0.06 from the k-points and their smearing.", "Orbital moments within atomic spheres, in second variation, with the spins along [1 0 −0.60] and then along [0.53 0 1], and positive where parallel to the atom's spin: Mn 0.024 and 0.038; Br2 0.000 and 0.016 μB.", "The remaining notes are on the crystal's structure and ground state.", "Another structure of this formula, one built by analogy with a form of LiMnCl₄, in space group P-1, lies 9 meV per atom below the crystal.", "The crystal comes out as a metal with its U, which suits insulators: a U favours moments, and an order of charges or orbitals that would open a gap can be missed."]}, "run_times": {"this_property": ["r²SCAN single point with force-theorem magnetic anisotropy, 2 runs (6 atoms, 250 k-points, spin-polarised): 14 s and 51 s (2,000-point k-mesh for the non-self-consistent bands) on 16 vCPUs (AMD EPYC).", "pymatgen, Ewald sums of magnetic dipoles: 1 s on 4 vCPUs (AMD EPYC).", "Together these used 17 vCPU-minutes."]}}